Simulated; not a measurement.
{"formula": "YNpGe2O8", "space_group": "I-4m2", "property": "band gap", "method": {"name": "HSE06, without phonons or spin–orbit coupling", "program": "dft", "known_error": "We have no test on such magnets, and in our tests on four magnetic dioxides of actinides HSE06 missed the measured gap by 0.3 eV on average."}, "notes": ["The least direct gap is taken within one spin.", "Spin–orbit coupling, which is left out, splits a partly filled f shell, and may change this gap markedly.", "Coordinates of k are in the reciprocal axes of the conventional cell.", "The remaining notes are on the crystal's structure and ground state.", "A partly filled 5f shell has several states in r²SCAN, and a calculation can end in one that is up to 0.1 eV per atom above the lowest, with another gap and another ranking of the magnetic orders.", "The ground state's moments on neptunium are the spins alone, without the orbital moments that spin–orbit coupling brings. The real moments on neptunium, and their order, may be quite different, or they may vanish.", "r²SCAN puts the filled 5f levels of neptunium too high and the empty ones too low, so the real gap may be much wider than r²SCAN's, as it was by 1.5 to 2 eV in our tests of three dioxides.", "r²SCAN can choose the wrong magnetic order, or give one to a crystal that really has none."], "caution": "The crystal's structure or ground state is in some doubt; see the notes after the results.", "structure": {"cell": {"a": 6.97, "c": 6.401}, "sites": [["Y", "2a", 0, 0, 0], ["Np", "2c", 0, 0.5, 0.25], ["Ge", "2b", 0, 0, 0.5], ["Ge", "2d", 0, 0.5, 0.75], ["O", "8i", 0.1899, 0, 0.6799], ["O", "8i", 0.3172, 0, 0.0629]], "relaxed_in": "r²SCAN", "starting_structure": "a calculated one from the Alexandria database"}, "values": {"band_gap_eV": 2.41, "gap_type": "indirect", "valence_top_at": "Γ", "conduction_bottom_at": "zone-boundary point k = (0.5, 0.5, 0)", "least_direct_gap_eV": 2.58, "least_direct_gap_at": "zone-boundary point k = (0.5, 0.5, 0)", "band_gap_with_spin_orbit_eV": null}, "ground_state": {"method": "r²SCAN", "program": "dft", "energy_above_hull_meV_per_atom": 52, "band_gap_eV": 0.71, "band_gap_with_spin_orbit_eV": 0.47, "magnetic_order": "ferromagnetic", "kind_of_order_is_decided_in_this_method": false}, "notes_on_the_results": {"notes": ["Both edges belong to the majority spin.", "HSE06 with spin–orbit coupling isn't set up here for magnets. The change that the coupling makes in r²SCAN would leave a gap of 2.17 eV, but what it does to this partly filled shell there needn't hold in HSE06.", "The remaining notes are on the crystal's structure and ground state.", "The magnetic order is undecided, since the lowest states are too close to rank with confidence.", "The gap depends on the order: in r²SCAN and on the same k-points, another state, with opposed spins and no net moment, has a gap that is 0.23 eV wider."]}, "run_times": {"this_property": ["HSE06 single point with band energies, 3 runs (12 atoms, 45 k-points, spin-polarised): from 4.5 min (bands at 1 k-point) to 8.1 min (bands at 4 k-points) on 16 vCPUs (Intel Xeon), summing to 19 min.", "PBEsol+U single point, 2 runs (12 atoms, 3×3×3 k-mesh, spin-polarised): 10 to 12 s each on 4 vCPUs (Intel Xeon).", "PBEsol+U search for the lowest filling of the orbitals (12 atoms, 3×3×3 k-mesh, spin-polarised, light settings): 2.5 min on 4 vCPUs (Intel Xeon).", "Together these used 5.1 vCPU-hours."]}}